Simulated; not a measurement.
{"reaction": "[Pb(NEt2)2]2 → 2 Pb(NEt2)2", "what": "Splitting the dimer of bis(diethylamido)lead, in the gas", "ligands": {"NEt2": "diethylamido"}, "about": "Each species is calculated as one uncharged molecule in vacuum, in its lowest form found, whatever its form in a real solid, liquid or vapour. Molecules are chosen to fill series, and some have never been made.", "series": ["Splitting the dimer of M(NEt2)2, in the gas", "Splitting the dimer of PbZ2, in the gas"], "method": {"program": "The DFT code, in Gaussian basis sets, with all electrons and scalar relativity (X2C).", "structures": "Shapes, conformers and spins were searched with the learned potential OrbMol-v2. The lowest few of each spin were then relaxed in PBE0-D3(BJ), which also gave the harmonic vibrations. That used x2c-TZVPPall on C and H, and the energies' basis on other atoms.", "energies": "Single points on those structures, each with a search for lower electronic states, in x2c-TZVPPall (quadruple zeta from K on) with added diffuse functions, and with no counterpoise correction. Open shells are unrestricted, and so is a singlet where that lowers it. Each species has the spin that is lowest in ωB97M-V, which is the main method. ωB97M(2) is a double hybrid.", "thermal_terms": "An ideal gas at 1 bar, of rigid rotors with PBE0-D3(BJ)'s unscaled harmonic vibrations. The entropy of modes under about 100 cm⁻¹ is damped by Grimme's formula. Only one conformer counts, so entropies and free energies of floppy molecules are rough. All the methods share these terms, and the spin–orbit shift.", "charges_and_bond_orders": "Intrinsic charges and spin populations come from the DFT code's own form of intrinsic atomic orbitals, and bond orders are Wiberg–Mayer indices in similar orbitals.", "spin_orbit_coupling": "Its shift is that of self-consistent two-component PBE0, in a triple-zeta basis with spin–orbit core potentials on heavy atoms. A light degenerate radical has its first-order lowering instead, and a free F, Cl or Br atom has its hydride's shift plus that lowering (an atom's from the DFT code's built-in PBE atom)."}, "check_against_measurements": "This reaction counts as unchecked, as the check had too few cases like it. On 20 measured enthalpies of splitting dimers (halides of Li, Na, K, Al, Ga, In, Sn and Fe, and Al2Me6), ωB97M-V is off by a mean of 5 kJ/mol (3.1%), and passes the marks that were set beforehand.", "check_of_the_search": "Of 139 random reactions that were searched again, with 2.5 times the effort and other random starts, 0 of 263 species and 2 of 32 saddles came out over 4 kJ/mol lower. The largest fall in a barrier was 41 kJ/mol (13%). The reaction enthalpies moved by a mean of 0.1 kJ/mol (0.04%). That leaves out 1 whose repeat hadn't ended.", "products_less_reactants": {"enthalpy_at_298_K_kJ_per_mol": {"ωB97M-V": 151.2, "PBE0-D3(BJ)": 138.9, "r²SCAN-D4": 134.5, "ωB97M(2)": 148.3}, "agreement": "The 4 values agree on its sign. They span 17 kJ/mol, or 11% of ωB97M-V's.", "its_parts_kJ_per_mol": {"ωB97M-V electronic energy": 159.4, "spin–orbit shift": -2.2, "PBE0-D3(BJ) zero-point energy": -5.8, "heating to 298 K": -0.2}, "PBE0-D3(BJ)_entropy_at_298_K_J_per_mol_K": 230, "ωB97M-V_Gibbs_energy_at_1_bar_kJ_per_mol": {"298 K": 83, "500 K": 36, "700 K": -10}, "D3(BJ)_dispersion's_part_of_PBE0's_value_kJ_per_mol": 55.0}, "ceilings_on_the_rate": {"method": "A rough ceiling, as no path was searched: the equilibrium constant, times the rate at which the two products would rejoin if every collision of hard spheres 5 Å across did so, and at most kT/h. A barrier to rejoining, a change of spin or the need to line up makes the real rate lower, perhaps by powers of ten. It's the forward rate alone, in the high-pressure limit, so a small molecule at a reactor's pressure can be far slower, and a surface far faster. The rates aren't checked against measurements, and an error of 10 kJ/mol changes one 8-fold at 300 °C. The methods share their entropies, whose error can be tenfold too, and isn't in the spread.", "200 °C": {"log10_of_the_rate_per_s": {"ωB97M-V": 4.5, "PBE0-D3(BJ)": 5.9, "r²SCAN-D4": 6.4, "ωB97M(2)": 4.9}, "spread_across_methods_in_powers_of_ten": 1.8, "in_ωB97M-V": {"set_by": "the products' parting", "ΔH_kJ_per_mol": 148, "log10_of_the_prefactor_of_exp(−ΔH/RT)_per_s": 20.9}}, "300 °C": {"log10_of_the_rate_per_s": {"ωB97M-V": 7.4, "PBE0-D3(BJ)": 8.5, "r²SCAN-D4": 8.9, "ωB97M(2)": 7.7}, "spread_across_methods_in_powers_of_ten": 1.5, "in_ωB97M-V": {"set_by": "the products' parting", "ΔH_kJ_per_mol": 147, "log10_of_the_prefactor_of_exp(−ΔH/RT)_per_s": 20.8}}, "400 °C": {"log10_of_the_rate_per_s": {"ωB97M-V": 9.4, "PBE0-D3(BJ)": 10.3, "r²SCAN-D4": 10.7, "ωB97M(2)": 9.6}, "spread_across_methods_in_powers_of_ten": 1.3, "in_ωB97M-V": {"set_by": "the products' parting", "ΔH_kJ_per_mol": 145, "log10_of_the_prefactor_of_exp(−ΔH/RT)_per_s": 20.6}}}, "species": [{"species": "[Pb(NEt2)2]2", "name": "bis(diethylamido)lead dimer", "formula": "C16H40N4Pb2", "spin": "singlet", "starts_relaxed": {"by the learned potential": 124, "by DFT, until clearly higher": 3}, "in_PBE0-D3(BJ)": {"bonds_to_the_centre": [{"ligand": "NEt2", "count": 1, "distances_Å": {"Pb–N": 2.205}, "bond_order": 0.74, "relaxed_force_constant_N_per_m": 173, "ligand's_intrinsic_charge_e": -0.45}, {"ligand": "NEt2", "count": 1, "binds": "bridging", "distances_Å": {"Pb–N": [2.357, 2.399]}, "sum_of_those_bonds'_orders": 1.08, "ligand's_intrinsic_charge_e": -0.26}, {"ligand": "NEt2", "count": 1, "distances_Å": {"Pb–N": 2.168}, "bond_order": 0.86, "relaxed_force_constant_N_per_m": 195, "ligand's_intrinsic_charge_e": -0.4}, {"ligand": "NEt2", "count": 1, "binds": "bridging", "distances_Å": {"Pb–N": [2.365, 2.383]}, "sum_of_those_bonds'_orders": 1.1, "ligand's_intrinsic_charge_e": -0.25}], "angles_degrees": {"N–Pb–N": [81, 95]}, "distance_between_the_centres_Å": 3.565, "bond_order_between_the_centres": 0.03, "centre's_charge_e": {"intrinsic": 0.68, "Bader": 1.05}, "dipole_moment_D": 0.48, "highest_filled_level_eV": -5.16, "orbital_gap_eV": 4.51, "zero_point_energy_kJ_per_mol": 1454.2, "entropy_at_298_K_J_per_mol_K": 853, "strongest_harmonic_infrared_bands_[cm⁻¹,km/mol]": [[1034, 206], [2921, 227], [3042, 249], [3114, 318], [3126, 131]], "atoms_Å": "Pb 0.000 0.000 0.000; C 1.284 1.914 -3.732; C 0.267 1.318 -2.763; N 0.687 0.107 -2.092; C 0.402 -1.104 -2.832; C 1.471 -1.524 -3.836; H 1.440 1.273 -4.599; H 0.945 2.888 -4.096; H 2.248 2.045 -3.237; H 0.044 2.089 -2.012; H -0.683 1.164 -3.307; H -0.564 -1.030 -3.363; H 0.277 -1.937 -2.126; H 2.449 -1.571 -3.353; H 1.243 -2.509 -4.253; H 1.544 -0.821 -4.666; C 0.405 -3.596 0.675; C 1.168 -2.561 1.486; N 1.716 -1.453 0.707; C 2.637 -1.885 -0.345; C 3.837 -2.687 0.135; H -0.414 -3.134 0.117; H 1.045 -4.115 -0.040; H -0.028 -4.348 1.338; H 1.962 -3.069 2.050; H 0.505 -2.137 2.242; H 2.975 -0.991 -0.875; H 2.111 -2.478 -1.101; H 4.499 -2.901 -0.707; H 4.419 -2.142 0.883; H 3.544 -3.642 0.572; Pb 2.874 0.114 2.106; C 2.146 -1.828 5.464; C 2.259 -0.365 5.048; N 1.565 -0.016 3.829; C 0.130 -0.104 3.898; C -0.519 0.899 4.844; H 1.111 -2.115 5.656; H 2.715 -2.017 6.378; H 2.532 -2.482 4.677; H 3.323 -0.126 4.920; H 1.927 0.266 5.885; H -0.280 0.056 2.895; H -0.211 -1.113 4.184; H -0.233 0.720 5.882; H -1.608 0.830 4.788; H -0.221 1.919 4.590; C 3.495 3.111 0.314; C 2.411 2.182 -0.209; N 1.536 1.604 0.813; C 0.860 2.611 1.627; C -0.005 3.586 0.845; H 4.128 2.621 1.059; H 3.078 4.010 0.771; H 4.137 3.428 -0.509; H 1.823 2.727 -0.955; H 2.866 1.354 -0.761; H 0.236 2.086 2.352; H 1.585 3.178 2.225; H -0.528 4.255 1.531; H -0.760 3.060 0.254; H 0.581 4.204 0.163"}}, {"species": "Pb(NEt2)2", "name": "bis(diethylamido)lead", "formula": "C8H20N2Pb", "spin": "singlet", "spins_tried": ["singlet", "triplet"], "starts_relaxed": {"by the learned potential": 54, "by DFT, until clearly higher": 6}, "in_PBE0-D3(BJ)": {"bonds_to_the_centre": [{"ligand": "NEt2", "count": 1, "distances_Å": {"Pb–N": 2.144}, "bond_order": 0.97, "relaxed_force_constant_N_per_m": 224, "ligand's_intrinsic_charge_e": -0.33}, {"ligand": "NEt2", "count": 1, "distances_Å": {"Pb–N": 2.158}, "bond_order": 0.94, "relaxed_force_constant_N_per_m": 214, "ligand's_intrinsic_charge_e": -0.32}], "angles_degrees": {"N–Pb–N": [96]}, "centre's_charge_e": {"intrinsic": 0.65, "Bader": 1.01}, "dipole_moment_D": 0.85, "highest_filled_level_eV": -5.4, "orbital_gap_eV": 3.85, "zero_point_energy_kJ_per_mol": 724.2, "entropy_at_298_K_J_per_mol_K": 542, "strongest_harmonic_infrared_bands_[cm⁻¹,km/mol]": [[1040, 81], [1232, 106], [2936, 194], [3043, 105], [3119, 159]], "atoms_Å": "Pb 0.000 0.000 0.000; C -2.583 0.434 -3.173; C -2.575 0.017 -1.708; N -1.463 -0.824 -1.334; C -1.452 -2.153 -1.894; C -2.668 -2.996 -1.531; H -1.659 0.959 -3.426; H -3.426 1.095 -3.384; H -2.667 -0.431 -3.834; H -3.534 -0.466 -1.473; H -2.545 0.923 -1.089; H -0.559 -2.661 -1.524; H -1.355 -2.132 -2.992; H -2.546 -4.012 -1.911; H -3.591 -2.597 -1.955; H -2.788 -3.046 -0.446; C 2.455 -1.385 1.658; C 2.693 -1.697 0.196; N 1.630 -1.248 -0.665; C 1.805 -1.627 -2.045; C 2.989 -0.961 -2.740; H 3.266 -1.780 2.273; H 1.522 -1.834 2.012; H 2.408 -0.307 1.836; H 3.660 -1.259 -0.092; H 2.819 -2.788 0.081; H 0.899 -1.367 -2.596; H 1.918 -2.721 -2.131; H 2.897 0.126 -2.690; H 3.026 -1.255 -3.792; H 3.942 -1.240 -2.287"}}], "notes_on_the_results": {"remarks": ["The dimer is bridged by 2 NEt2."]}, "run_times": ["search over shapes, conformers and spins, with the learned potential OrbMol-v2, 2 runs (31 to 62 atoms): 289 to 1,624 s each on 4 vCPUs (AMD EPYC, Intel Xeon).", "PBE0-D3(BJ) relaxations and vibrations, in the DFT code (62 atoms): 111 s on one H200.", "single points in four functionals, with PBE0's charges and bond orders, in the DFT code (62 atoms): 54 s on one H200.", "PBE0-D3(BJ) relaxations and vibrations, in the DFT code (31 atoms): 1,110 s on 16 vCPUs (AMD EPYC).", "single points in four functionals, with PBE0's charges and bond orders, in the DFT code (31 atoms): 206 s on 16 vCPUs (AMD EPYC).", "PBE0 single points without and with spin–orbit coupling, in the DFT code (62 atoms): 60 s on 32 vCPUs (AMD EPYC).", "PBE0 single points without and with spin–orbit coupling, in the DFT code (31 atoms): 23 s on 16 vCPUs (AMD EPYC)."]}